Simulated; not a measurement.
{"formula": "CaMgPtIn", "space_group": "Cmc2_1", "property": "relaxed structure and formation energy", "method": {"name": "r²SCAN", "program": "our DFT code", "known_error": "On alloys and other crystals with few anions or none in our tests, it missed measured formation enthalpies by 0.05 eV per atom and volumes by 1.5% on average. Its competing phases and elements may have used one too. Put on one zero, their energies agreed within 0.13 meV per atom in nine of ten, but about one magnetic run in fifty ended in another state."}, "notes": ["A learned potential took the relaxation's first steps, and DFT finished it. No distortion of lower symmetry was looked for, except any that an order of spins or orbitals brings, so the crystal may be unstable against one.", "The values with spin–orbit coupling rest on a further run, with no atom moved. All the others leave it out. In our tests on six compounds, our DFT code and VASP differed by 0.01 eV per atom on average in the coupling's effect on the formation energy.", "The hull is built from a list of measured and predicted phases of these elements, in the same method. Most of those were relaxed by a learned potential and then loosely by DFT, which in a few left the potential's cell as it was.", "In our tests the cohesive energies of 22 transition metals missed by 0.4 eV per atom on average, and a compound carries its elements' errors in proportion.", "The states at the Fermi level are averaged over about 0.1 eV.", "Our list of phases has no other structure of this formula, so none was compared."], "structure": {"cell": {"a": 4.272, "b": 10.344, "c": 8.098}, "sites": [["Ca", "4a", 0, 0.0609, 0], ["Mg", "4a", 0, 0.3403, 0.1942], ["Pt", "4a", 0, 0.2251, 0.5023], ["In", "4a", 0, 0.3579, 0.8032]], "relaxed_in": "r²SCAN", "before_relaxation": {"source": "a calculated one from the Open Quantum Materials Database", "space_group": "Cmc2_1", "cell": {"a": 4.318, "b": 10.387, "c": 8.097}, "sites": [["Ca", "4a", 0, 0.062, 0], ["Mg", "4a", 0, 0.3417, 0.1948], ["Pt", "4a", 0, 0.2248, 0.5021], ["In", "4a", 0, 0.3608, 0.8031]]}}, "values": {"formation_energy_eV_per_atom": -0.796, "energy_above_hull_meV_per_atom": 0, "cohesive_energy_eV_per_atom": 3.76, "band_gap_eV": 0.0, "states_at_fermi_level_per_eV_per_atom": 0.38, "unenhanced_sommerfeld_coefficient_mJ_per_K2_per_mol_of_atoms": 0.89, "density_g_per_cm3": 6.95, "volume_Å3_per_atom": 22.37, "magnetic_order": "none", "formation_energy_with_spin_orbit_eV_per_atom": -0.779, "band_gap_with_spin_orbit_eV": 0.0, "states_at_fermi_level_with_spin_orbit_per_eV_per_atom": 0.37, "dimensions_of_bonding": 3, "is_polar": true, "nearest_neighbours_Å": {"Mg–Pt": 2.73, "Pt–In": 2.8, "Ca–Pt": 2.96}, "neighbours": {"Ca": "3 Pt (1 at 2.96 and 2 at 3.08 Å), 5 Mg (1 at 3.29, 2 at 3.43 and 2 at 3.50 Å) and 5 In (2 at 3.36, 2 at 3.39 and 1 at 3.46 Å)", "Mg": "3 Pt (2 at 2.73 and 1 at 2.76 Å), 4 In (2 at 3.09, 1 at 3.17 and 1 at 3.24 Å) and 5 Ca (1 at 3.29, 2 at 3.43 and 2 at 3.50 Å)", "Pt": "3 Mg (2 at 2.73 and 1 at 2.76 Å), 3 In (1 at 2.80 and 2 at 2.81 Å) and 3 Ca (1 at 2.96 and 2 at 3.08 Å)", "In": "3 Pt (1 at 2.80 and 2 at 2.81 Å), 4 Mg (2 at 3.09, 1 at 3.17 and 1 at 3.24 Å) and 5 Ca (2 at 3.36, 2 at 3.39 and 1 at 3.46 Å)"}, "lowest_mixture_of_other_formulas": [{"formula": "CaIn2", "space_group": "P6_3/mmc", "share_of_atoms": 0.25, "formation_energy_eV_per_atom": -0.594, "structure_is_from": "the Materials Project"}, {"formula": "Mg2Pt", "space_group": "I4/mcm", "share_of_atoms": 0.25, "formation_energy_eV_per_atom": -0.739, "structure_is_from": "the Materials Project"}, {"formula": "CaPtIn", "space_group": "Pnma", "share_of_atoms": 0.25, "formation_energy_eV_per_atom": -0.944, "structure_is_from": "the Materials Project"}, {"formula": "CaMgPt", "space_group": "Pnma", "share_of_atoms": 0.25, "formation_energy_eV_per_atom": -0.872, "structure_is_by_analogy": true}], "energy_above_that_mixture_meV_per_atom": -9}, "notes_on_the_results": {"notes": ["The formation energy is relative to fcc Ca, hcp Mg, fcc Pt and tetragonal In.", "The relaxed crystal is itself among the listed phases, one from OQMD.", "No moments survive from a start with parallel spins."]}, "run_times": {"relaxation_and_ground_state": ["The learned potential PET-MAD, first guess at the structure, which DFT may not use (8 atoms): 11 s on 4 vCPUs (AMD EPYC).", "Our DFT code, r²SCAN single point, 4 runs (8 atoms): from 17 s (240 k-points, light settings) to 32 s (240 k-points, spin-polarised, light settings) on 4 vCPUs (AMD EPYC), summing to 92 s.", "Our DFT code, r²SCAN relaxation, 2 runs (8 atoms): 12 s (240 k-points, 5 steps) and 20 s (480 k-points, 6 steps) on 16 vCPUs (AMD EPYC).", "Our DFT code, r²SCAN single point with band energies (8 atoms, 240 k-points, bands at 222 k-points): 29 s on 16 vCPUs (AMD EPYC).", "Our DFT code, r²SCAN single point with density of states (8 atoms, 108 k-points, 864-point k-mesh for the density of states): 66 s on 4 vCPUs (AMD EPYC).", "Our DFT code, r²SCAN+SOC single point with density of states (8 atoms, 108 k-points, 864-point k-mesh for the density of states): 43 s on 16 vCPUs (AMD EPYC).", "Together these used 39 vCPU-minutes."]}}